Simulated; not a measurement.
{"formula": "SrMgAl", "space_group": "Imm2", "property": "magnetic ground state among collinear orders", "method": {"name": "r²SCAN", "program": "dft", "known_error": "On metals with no moment on V to Ni or in an f shell in our tests, it told rightly whether a magnet has a net moment or is an antiferromagnet in 4 of 7, gave moments to 7 of 18 that have no magnetic order, and made weak magnets' moments several times too large. Its competing phases and elements may have used any of our builds. Put on one zero, their energies agreed within 0.13 meV per atom in nine of ten, but about one magnetic run in fifty ended in another state."}, "notes": ["The moments are spins alone, and a site's is that within a sphere whose radius is about 0.4 of its atom's shortest bond.", "A label such as Sr2 counts that element's sites, in the structure's order.", "The polarisation is averaged over about 0.1 eV."], "caution": "Some of these results are doubtful; see the notes after them.", "structure": {"cell": {"a": 5.039, "b": 7.972, "c": 8.578}, "sites": [["Sr", "2a", 0, 0, 0], ["Sr", "2b", 0, 0.5, 0.0844], ["Mg", "4d", 0, 0.2047, 0.382], ["Al", "4d", 0, 0.3209, 0.7121]], "relaxed_in": "r²SCAN", "starting_structure": "a calculated one from the Alexandria database"}, "values": {"magnetic_order": "ferromagnetic", "kind_of_order_is_decided_in_this_method": false, "net_moment_μB_per_formula_unit": 0.16, "magnetisation_T": 0.022, "site_moments_μB": {"Sr2": 0.04, "Mg": 0.03}, "spin_polarisation_at_fermi_level_percent": 21, "list_of_orders": [{"order": "parallel spins", "energy_meV_per_magnetic_atom": 0}, {"order": "no moments", "energy_meV_per_magnetic_atom": 2.1}]}, "ground_state": {"method": "r²SCAN", "program": "dft", "energy_above_hull_meV_per_atom": 50}, "notes_on_the_results": {"notes": ["By their coarse meshes of k-points, the list's energies can be several meV off.", "Another structure of this formula, one from Alexandria in space group Imma, lies 15 meV per atom below the crystal.", "The magnetic order is undecided, since no order with opposed spins was tried. The values are for parallel spins. DFT often gives a metal weak moments that the real one lacks, so this one's may not be real.", "This is the lowest state found from two collinear starts. The list's distances and energies, per magnetic atom, are from rougher runs with fewer k-points, on the structure relaxed from parallel spins. With the two compared states relaxed and with the full k-points, the best other state lies 1.6 meV per magnetic atom higher. The atoms that count as magnetic here are half of the Sr and all of the Mg."]}}